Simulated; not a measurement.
{"formula": "MgGa2SiN4", "space_group": "I-42m", "property": "Raman spectrum", "method": {"name": "harmonic modes at Γ, from force constants, Born charges and Raman tensors by perturbation theory in r²SCAN, with Placzek's formula for a powder's areas at 532 nm and 300 K, off resonance", "program": "The DFT code, with our own scripts for the modes, their symmetries and their areas", "known_error": "In our tests on 40 insulators, half of 110 measured Raman lines were met within 1.4%, and nine in ten within 7%; the line of largest area was the one that is measured strongest in 8 of 10 crystals (whose spectra we took from memory), and no efficiency was set against a measured one."}, "notes": ["Strongest means of largest area. Widths aren't calculated, and a narrow line may stand taller.", "Only a few kinds of bond are examined in naming a mode's motion, so it may also stretch others.", "Stability away from Γ wasn't calculated.", "The remaining notes are on the crystal's structure and ground state.", "The gap in r²SCAN is typically 20 to 30% too narrow, by our tests."], "caution": "Some of these results are doubtful; see the notes after them.", "values": {"lines_allowed_by_symmetry": 14, "strongest_line_cm-1": 595, "strongest_line_percent_of_area": 36, "strongest_line_efficiency_1e-9_per_cm_per_sr": 37, "total_efficiency_1e-9_per_cm_per_sr": 100, "lines": [{"frequency_cm-1": 212, "symmetry": "B1", "area_percent_of_strongest": "<1", "kinetic_energy_and_motion": "Ga 97%"}, {"frequency_cm-1": 261, "symmetry": "E", "area_percent_of_strongest": 34, "kinetic_energy_and_motion": "Ga 46%, Mg 30%, N 18%"}, {"frequency_cm-1": 270, "symmetry": "E", "area_percent_of_strongest": 1, "kinetic_energy_and_motion": "Ga 81%"}, {"frequency_cm-1": 323, "symmetry": "B2", "area_percent_of_strongest": 9, "kinetic_energy_and_motion": "Mg 82%"}, {"frequency_cm-1": 434, "symmetry": "E", "area_percent_of_strongest": 21, "kinetic_energy_and_motion": "Mg 38%, Si 32%, N 21%"}, {"frequency_cm-1": 436, "symmetry": "B2", "area_percent_of_strongest": 14, "kinetic_energy_and_motion": "Ga 38%, N 35%, Si 27%"}, {"frequency_cm-1": 544, "symmetry": "E", "area_percent_of_strongest": 3, "kinetic_energy_and_motion": "N 82%, Mg 15%"}, {"frequency_cm-1": 593, "symmetry": "B2", "area_percent_of_strongest": 12, "kinetic_energy_and_motion": "N 62%, Si 31%"}, {"frequency_cm-1": 595, "symmetry": "A1", "area_percent_of_strongest": 100, "kinetic_energy_and_motion": "N 100%"}, {"frequency_cm-1": 621, "symmetry": "E", "area_percent_of_strongest": 67, "kinetic_energy_and_motion": "N 79%, Si 16%"}, {"frequency_cm-1": 676, "symmetry": "B1", "area_percent_of_strongest": 6, "kinetic_energy_and_motion": "N 97%"}, {"frequency_cm-1": 799, "symmetry": "E", "area_percent_of_strongest": 1, "kinetic_energy_and_motion": "N 73%, Si 27%; stretches Si–N"}, {"frequency_cm-1": 802, "symmetry": "B2", "area_percent_of_strongest": "<1", "kinetic_energy_and_motion": "N 76%, Si 23%; stretches Si–N"}, {"frequency_cm-1": 808, "symmetry": "A1", "area_percent_of_strongest": 7, "kinetic_energy_and_motion": "N 100%; stretches Si–N"}], "optical_modes_by_where_symmetry_allows_them": {"Raman": "2A1 + 2B1", "Raman and infrared": "4B2 + 6E", "neither Raman nor infrared": "A2"}, "mean_electronic_permittivity": 4.78}, "structure": {"cell": {"a": 4.538, "c": 8.505}, "sites": [["Mg", "2a", 0, 0, 0], ["Ga", "4d", 0, 0.5, 0.25], ["Si", "2b", 0, 0, 0.5], ["N", "8i", 0.2211, 0.2211, 0.3793]], "relaxed_in": "r²SCAN", "starting_structure": "a calculated one from the Alexandria database"}, "ground_state": {"method": "r²SCAN", "program": "dft", "energy_above_hull_meV_per_atom": 29, "magnetic_order": "none"}, "notes_on_the_results": {"notes": ["The line at 621 cm⁻¹ is 67% as strong as the strongest, so the calculation's error could make them change places.", "In the vibration at 595 cm⁻¹, with the largest move of an atom taken as 0.1 Å, the first-order changes of length include +0.03 Å for Ga–N (1.95 Å long) and −0.10 Å for Mg–N (2.06 Å long).", "Polar modes are given at their transverse frequencies, with only the Raman area that is scattered within about 15 cm⁻¹ of those. Their longitudinal and oblique waves scatter at other frequencies, up to 923 cm⁻¹, and are left out of the lines, the total and the shares."]}, "run_times": {"this_property": ["r²SCAN DFPT Γ-point phonons, permittivity and Born charges with their ground state (8 atoms, 5×5×5 k-mesh, further k-points of its own for the field's response): 4 s on one H100 GPU.", "r²SCAN DFPT Raman tensors and χ⁽²⁾ with their ground state (8 atoms, 4×4×4 k-mesh, 6×6×6 k-mesh for the density and further k-points of its own for the field's response): 68 s on 16 vCPUs (AMD EPYC).", "Together these used 18 vCPU-minutes and 4 s of an H100."]}}